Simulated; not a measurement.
{"formula": "La(SH)2Br", "space_group": "P2_1/m", "property": "electric field gradients and quadrupole couplings", "method": {"name": "r²SCAN", "program": "dft", "known_error": "In our tests on 74 crystals, 83 quadrupole couplings of various elements lay typically 10% from the measured ones, and within 25% four times in five, though small ones can be far off."}, "notes": ["The gradients are for atoms at rest. Vzz is the tensor's principal value of largest size. A coupling is the size of eQVzz/h, for the isotope's tabulated quadrupole moment Q (Stone, IAEA, INDC(NDS)-0833, 2021). A site's number counts its element's sites in the structure's order.", "Our tests had no ²H.", "The remaining notes are on the crystal's structure and ground state.", "The gap in r²SCAN is typically 20 to 30% too narrow, by our tests."], "caution": "Some of these results are doubtful; see the notes after them.", "values": {"sites": {"La": {"Vzz_1e21_V_per_m2": 3.52, "asymmetry": 0.71, "isotope": "139La", "quadrupole_coupling_size_MHz": 17.5, "highest_NQR_line_MHz": 3.55}, "H1": {"Vzz_1e21_V_per_m2": 2.24, "asymmetry": 0.01, "isotope": "2H", "quadrupole_coupling_size_MHz": 0.155, "highest_NQR_line_MHz": 0.116}, "H2": {"Vzz_1e21_V_per_m2": 2.25, "asymmetry": 0.01, "isotope": "2H", "quadrupole_coupling_size_MHz": 0.155, "highest_NQR_line_MHz": 0.117}, "S1": {"Vzz_1e21_V_per_m2": 16.3, "asymmetry": 0.08, "isotope": "33S", "quadrupole_coupling_size_MHz": 27.3, "highest_NQR_line_MHz": 13.7}, "S2": {"Vzz_1e21_V_per_m2": 16.0, "asymmetry": 0.11, "isotope": "33S", "quadrupole_coupling_size_MHz": 26.9, "highest_NQR_line_MHz": 13.5}, "Br": {"Vzz_1e21_V_per_m2": -6.43, "asymmetry": 0.83, "Vzz_axis": "at 72° to the line to its nearest atom, an H", "isotope": "79Br", "quadrupole_coupling_size_MHz": 48.0, "highest_NQR_line_MHz": 26.6}}}, "structure": {"cell": {"a": 7.821, "b": 4.517, "c": 7.996, "beta": 118.52}, "sites": [["La", "2e", 0.1668, 0.25, 0.3322], ["H", "2e", 0.2611, 0.25, 0.8428], ["H", "2e", 0.6192, 0.25, 0.259], ["S", "2e", 0.0959, 0.25, 0.6761], ["S", "2e", 0.5934, 0.25, 0.4131], ["Br", "2e", 0.7873, 0.25, 0.9225]], "relaxed_in": "r²SCAN", "starting_structure": "a calculated one, made by putting other elements into a structure from the Materials Project or the Crystallography Open Database and relaxing it with the learned potential PET-OMat"}, "ground_state": {"method": "r²SCAN", "program": "dft", "energy_above_hull_meV_per_atom": 0, "magnetic_order": "none"}, "notes_on_the_results": {"notes": ["By Löwdin's projections, Br's p orbital along the axis of Vzz holds 1.86 electrons, and the two across it 1.79 each on average. These counts move charge from anions to cations, so they compare only between sites with like neighbours, and to about 0.03 electron. In our tests an imbalance of under 0.2 electron followed the gradient poorly.", "Where the asymmetry is near 1, Vzz's sign and axis say little."]}, "run_times": {"this_property": ["r²SCAN single point with electric field gradients (12 atoms, 150 k-points): 8 s on 4 vCPUs (AMD EPYC).", "r²SCAN single point (12 atoms, 150 k-points): 23 s on 4 vCPUs (Intel Xeon).", "Together these used 2.1 vCPU-minutes."]}}